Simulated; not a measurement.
{"formula": "Co2NiRh5", "space_group": "I4/mmm", "property": "magnetic ground state among collinear orders", "method": {"name": "r²SCAN", "program": "dft", "known_error": "On metals of V to Ni other than oxides and halides in our tests, it told rightly whether a magnet has a net moment or is an antiferromagnet in 82 of 96, made strong magnets' net moments 14% too large on average, and gave moments to 13 of 22 that have no magnetic order. Its competing phases and elements may have used any of our builds. Put on one zero, their energies agreed within 0.13 meV per atom in nine of ten, but about one magnetic run in fifty ended in another state."}, "notes": ["The moments are spins alone, and a site's is that within a sphere whose radius is about 0.4 of its atom's shortest bond.", "A label such as Rh1 counts that element's sites, in the structure's order.", "Moments that are too large can reverse the polarisation's sign, as they do in iron.", "r²SCAN puts the magnetic metals Cr, Fe and Co too low in energy beside many of their compounds, so one that has been made can seem unstable, most of all where that element is among its competing phases.", "In our tests r²SCAN made most magnetic metals' net moments too large, a few by over half. A weak moment can be several times too large, and even a large one may not be real."], "caution": "Some of these results are doubtful; see the notes after them.", "structure": {"cell": {"a": 5.33, "c": 7.299}, "sites": [["Co", "4c", 0, 0.5, 0], ["Ni", "2a", 0, 0, 0], ["Rh", "2b", 0, 0, 0.5], ["Rh", "8f", 0.25, 0.25, 0.25]], "relaxed_in": "r²SCAN", "starting_structure": "a calculated one from the Alexandria database"}, "values": {"magnetic_order": "ferromagnetic", "kind_of_order_is_decided_in_this_method": true, "net_moment_μB_per_formula_unit": 8.46, "magnetisation_T": 0.95, "site_moments_μB": {"Co": 2.25, "Ni": 0.95, "Rh1": 0.41, "Rh2": 0.76}, "spin_polarisation_at_fermi_level_percent": -27, "list_of_orders": [{"order": "parallel spins", "energy_meV_per_magnetic_atom": 0}, {"order": "spins opposed in 1/4 of the Co–Rh2 pairs at 2.62 Å, 1/4 of the Co–Ni pairs at 2.67 Å, half of the Co–Co pairs at 3.65 Å and half at 3.77 Å (0.6 μB on Ni and 0.3 μB on Rh)", "energy_meV_per_magnetic_atom": 108}, {"order": "spins opposed in half of the Co–Ni pairs at 2.67 Å, none of the Co–Co pairs at 3.65 Å and all at 3.77 Å (0.5 μB on Ni and no moment on Rh)", "energy_meV_per_magnetic_atom": 109}]}, "ground_state": {"method": "r²SCAN", "program": "dft", "energy_above_hull_meV_per_atom": 41}, "notes_on_the_results": {"notes": ["By their coarse meshes of k-points, the list's energies can be several meV off.", "The polarisation is averaged over about 0.1 eV, and is negative since it favours the minority spin.", "This is the lowest state found from 17 collinear starts. The list's distances and energies, per Co or Ni atom, are from rougher runs with fewer k-points, on the structure relaxed from parallel spins. With the two compared states relaxed and with the full k-points, the best other state (spins opposed in half of the Co–Ni pairs at 2.67 Å, none of Co–Co at 3.65 Å and all at 3.77 Å) lies 104 meV per Co or Ni atom higher. The list leaves out further states, from +130 up.", "The ground state leaves out spin–orbit coupling, which is strong on Rh, and can change or remove the moments, and with them the order and any gap."]}}